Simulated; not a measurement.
{"formula": "Ag2PbFeF8", "space_group": "P2/m", "property": "effective masses", "method": {"name": "r²SCAN+U without spin–orbit coupling or phonons, as the bare bands' conductivity masses, averaged over each edge's carriers at 300 K", "program": "The DFT code and BoltzTraP2 26.3.1"}, "notes": ["A carrier's mass is the harmonic mean over directions.", "The distance to the next band is the least at one k-point, among the states within 0.1 eV of the edge.", "A density-of-states mass is that of one band with both spins which would hold as many carriers.", "The moments are held in their order, which a real crystal may have lost at 300 K. Another order, even of nearly the same energy, can halve or double a heavy mass.", "These masses can depend strongly on the U, and with the same U two codes differed by a quarter in one of our tests. Real carriers in such a crystal may hop as small polarons, which are left out.", "Coordinates of k are in the reciprocal axes of the conventional cell.", "The remaining notes are on the crystal's structure and ground state.", "r²SCAN+U can choose the wrong magnetic order, or give one to a crystal that really has none."], "caution": "Some of these results are doubtful; see the notes after them.", "values": {"electron_mass_mₑ": 3.6, "electron_masses_by_direction_mₑ": {"along b": 1.5, "normal to the ab plane": 9.8, "along a": 18}, "electron_density_of_states_mass_mₑ": 4.7, "effective_density_of_conduction_states_at_300_K_per_cm3": 2.6e+20, "conduction_bottom_at": "near k = (0.14, 0.5, −0.36)", "distance_to_the_next_conduction_band_of_its_spin_eV": 3.35, "distance_to_the_conduction_bottom_of_the_other_spin_eV": 2.15, "hole_mass_mₑ": 6.6, "hole_masses_by_direction_mₑ": {"at 17° from [101]": 3.5, "along b": 8.2, "at 20° from a": 22}, "hole_density_of_states_mass_mₑ": 5.1, "effective_density_of_valence_states_at_300_K_per_cm3": 2.9e+20, "valence_top_at": "zone-boundary point k = (0.5, 0.5, 0)", "distance_to_the_next_valence_band_of_its_spin_eV": 0.12, "distance_to_the_valence_top_of_the_other_spin_eV": 0.3}, "structure": {"cell": {"a": 4.636, "b": 7.12, "c": 5.342, "beta": 95.79}, "sites": [["Ag", "2i", 0, 0.26, 0], ["Pb", "1g", 0.5, 0, 0.5], ["Fe", "1h", 0.5, 0.5, 0.5], ["F", "2m", 0.0345, 0, 0.2386], ["F", "2n", 0.1394, 0.5, 0.2717], ["F", "4o", 0.3827, 0.2979, 0.7125]], "relaxed_in": "r²SCAN+U (U = 2.5 eV on Fe)", "starting_structure": "a calculated one from the Alexandria database"}, "ground_state": {"method": "r²SCAN+U", "program": "dft", "energy_above_hull_meV_per_atom": 52, "magnetic_order": "ferrimagnetic"}, "notes_on_the_results": {"notes": ["HSE06 puts the conduction bottom at zone-boundary point k = (0, 0.5, 0.5), so the electrons' masses may differ from these.", "The gap of these bands, 0.30 eV, is well under HSE06's, 0.76, but HSE06 can overstate the gaps of such compounds, so either may be the nearer.", "The real crystal may be a metal, without these band edges.", "The remaining notes are on the crystal's structure and ground state.", "The crystal has moments on Ag, which has no U, and in our tests on such compounds the gap in r²SCAN+U was typically a third of HSE06's."], "on_the_method": {"known_error": "We have no test on magnets or on bands as narrow as its electrons' and holes', whose masses depend strongly on the functional and the U, and whose real carriers often hop as small polarons."}}, "run_times": {"this_property": ["r²SCAN+U single point with band energies, 6 runs (12 atoms, 240 k-points, spin-polarised): from 16 s (bands at 1 k-point) to 45 s (bands at 93 k-points) on 16 vCPUs (Intel Xeon), summing to 2.9 min.", "BoltzTraP2, band interpolation and Boltzmann transport (12 atoms, 5 bands, 611 irreducible k-points): 9 s on 4 vCPUs (Intel Xeon).", "Together these used 48 vCPU-minutes."]}}